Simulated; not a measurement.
{"formula": "Cs2CrCl4F2", "space_group": "C2/m", "property": "magnetic ground state among collinear orders", "method": {"name": "r²SCAN+U+rVV10 (U = 1 eV on Cr)", "program": "dft", "known_error": "On oxides and halides with a U in our tests, it told rightly whether a magnet has a net moment or is an antiferromagnet in 158 of 184, missed measured ordered moments by 0.3 μB on average, and gave an order to 10 of 11 that really have none. Its competing phases and elements may have used any of our builds. Put on one zero, their energies agreed within 0.13 meV per atom in nine of ten, but about one magnetic run in fifty ended in another state."}, "notes": ["The moments are spins alone, and a site's is that within a sphere whose radius is about 0.4 of its atom's shortest bond.", "In our tests on five chlorides and bromides, the gap in r²SCAN with a U was up to 1.5 eV too narrow. We have tested no fluoride, whose gap may be several eV too narrow."], "caution": "Some of these results are doubtful; see the notes after them.", "structure": {"cell": {"a": 11.605, "b": 6.987, "c": 5.718, "beta": 100.99}, "sites": [["Cs", "4i", 0.3302, 0, 0.6643], ["Cr", "2a", 0, 0, 0], ["Cl", "8j", 0.09, 0.2351, 0.8129], ["F", "4i", 0.1237, 0, 0.2431]], "relaxed_in": "r²SCAN+U+rVV10 (U = 1 eV on Cr)", "starting_structure": "a calculated one from the Alexandria database"}, "values": {"magnetic_order": "ferromagnetic", "kind_of_order_is_decided_in_this_method": false, "net_moment_μB_per_formula_unit": 2.0, "magnetisation_T": 0.1, "site_moments_μB": {"Cr": 1.68}, "list_of_orders": [{"order": "spins opposed in none of the Cr–Cr pairs at 5.72 Å and half at 6.77 Å", "energy_meV_per_magnetic_atom": -0.3}, {"order": "parallel spins", "energy_meV_per_magnetic_atom": 0}, {"order": "spins opposed in all of the Cr–Cr pairs at 5.72 Å and half at 6.77 Å", "energy_meV_per_magnetic_atom": 0.1}, {"order": "spins opposed in all of the Cr–Cr pairs at 5.72 Å and none at 6.77 Å", "energy_meV_per_magnetic_atom": 0.5}]}, "ground_state": {"method": "r²SCAN+U+rVV10", "program": "dft", "energy_above_hull_meV_per_atom": 84}, "notes_on_the_results": {"notes": ["By their coarse meshes of k-points, the list's energies can be several meV off.", "The lowest orders that were compared lie within 1 meV per magnetic atom of each other, so in this method the crystal would order only below about 10 K, if at all, unless other pairs of spins couple more strongly.", "The magnetic order is undecided, since the lowest states are too close to rank with confidence. One of them has opposed spins and no net moment, and the values are for another.", "No state is clearly lower than this one, of those found from seven collinear starts. The list's distances and energies, per Cr, are from rougher runs with fewer k-points, on the structure relaxed from parallel spins. With the full k-points, and relaxed only where that promised a gain, the best other state lies 0.3 meV per Cr lower. That is so slight that parallel spins are shown by convention. The gap depends on the order: in r²SCAN+U+rVV10 and on the same k-points, another state, with opposed spins and no net moment, has a gap that is 0.06 eV wider. In the rougher runs, an opposed order at +1.0 meV per Cr has a gap in r²SCAN+U+rVV10 that is 0.12 eV wider than parallel spins'. The list leaves out further states, from +0.6 up.", "The electrons with a U may settle in several states, and this is the lowest that a search found in this cell."]}}